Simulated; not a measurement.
{"formula": "LaYbO3", "space_group": "Pnma", "property": "band gap", "method": {"name": "HSE06, without phonons or spin–orbit coupling", "program": "dft", "known_error": "We have no test on such magnets, and in our tests on 44 magnetic insulators of 3d metals HSE06 missed the measured gap by 0.7 eV on average."}, "notes": ["The least direct gap is taken within one spin.", "Spin–orbit coupling, which is left out, splits a partly filled f shell, and may change this gap markedly.", "Coordinates of k are in the reciprocal axes of the conventional cell.", "The remaining notes are on the crystal's structure and ground state.", "r²SCAN binds trivalent Yb too weakly, by about 0.6 eV for each Yb atom beyond its usual error, and divalent YbCl₂ by 0.4, in our tests against measurement. It also puts Yb's filled 4f levels too high, which narrows the gap of a compound of divalent Yb or closes it.", "r²SCAN can choose the wrong magnetic order, or give one to a crystal that really has none."], "caution": "The crystal's structure or ground state is in some doubt; see the notes after the results.", "values": {"band_gap_eV": 4.99, "gap_type": "indirect, but nearly direct", "valence_top_at": "Γ", "conduction_bottom_at": "zone-boundary point k = (0, 0.5, 0.5)", "least_direct_gap_eV": 5.01, "least_direct_gap_at": "Γ", "band_gap_with_spin_orbit_eV": null}, "structure": {"cell": {"a": 6.016, "b": 8.407, "c": 5.834}, "sites": [["La", "4c", 0.0491, 0.25, 0.4845], ["Yb", "4a", 0, 0, 0], ["O", "4c", 0.4452, 0.25, 0.6224], ["O", "8d", 0.1975, 0.5658, 0.6967]], "relaxed_in": "r²SCAN", "starting_structure": "a calculated one from the Materials Project"}, "ground_state": {"method": "r²SCAN", "program": "dft", "energy_above_hull_meV_per_atom": 0, "band_gap_eV": 0.71, "band_gap_with_spin_orbit_eV": 0.6, "magnetic_order": "ferromagnetic", "kind_of_order_is_decided_in_this_method": false}, "notes_on_the_results": {"notes": ["Both edges belong to the minority spin.", "HSE06 with spin–orbit coupling isn't set up here for magnets. The change that the coupling makes in r²SCAN would leave a gap of 4.87 eV, but what it does to this partly filled shell there needn't hold in HSE06.", "The remaining notes are on the crystal's structure and ground state.", "The magnetic order is undecided, since the lowest states are too close to rank with confidence.", "The gap depends on the order: in r²SCAN and on the same k-points, another state, with opposed spins and no net moment, has a gap that is 0.10 eV wider."]}, "run_times": {"this_property": ["HSE06 single point with band energies (20 atoms, 24 k-points, bands at 6 k-points, spin-polarised): 11 min on 16 vCPUs (AMD EPYC)."]}}